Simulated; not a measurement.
{"material": "amorphous Nb₀.₅Si₀.₅O₁.₉₃N₀.₂₁ on GaN", "family": "amorphous insulators on GaN and silicon carbide", "design": {"channel": "GaN", "host": "Si", "guest": "Nb", "share": 0.5, "nitrogen": 0.1}, "what": "one cell of amorphous Nb₀.₅Si₀.₅O₁.₉₃N₀.₂₁", "formula": "Nb17N7O66Si17", "method": "Quenched from the melt with the learned potential PET-MAD, which also gave the vibrations, and relaxed with its cell in r²SCAN (our DFT code). The gap with vibrations is from one snapshot, so its difference from the gap at rest is noisy. A gap is at Γ. It passes over one filled level for every 20 anions, and up to as many empty ones that are spread over fewer than ten atoms. The optical permittivity is from r²SCAN in VASP.", "check_against_measurements": {"summary": "Barriers for holes were compared with 18 photoemission values from three groups, mostly of simple oxides on GaN. A change of insulator within one group's values was 0.63 eV off, against 1.03 eV for predicting no change, but among the metal oxides alone it was hardly better than predicting no change. Barriers for electrons failed the same check (1.6 eV off, no better than no change), and oxynitrides, the interface's own dipole and the other properties are unchecked.", "properties": {"barrier for holes": {"bar": "missed, with an error in a change of 0.63 eV, where 0.5 was allowed and predicting no change gives 1.03", "least_change_taken_as_resolved": "0.65 eV"}}, "failed": {"barrier for electrons": "an error in a change of 1.63 eV, against a bar of 0.50 and 1.60 for predicting no change"}}, "known_limit": "Against 12 measured cases on GaN and SiC, ten of this method's conduction edges were within about 0.8 eV, as often high as low. MgO's was about 3 eV too low, and that of an oxide of Al and Ti 1.5 eV too high. So a change in the barrier for electrons between insulators was no better than predicting none.", "caveats": ["By our own rule, a cell is partly crystallised if its cations' strongest Bragg peak is over half a perfect crystal's. Glassy ones have 0.15 to 0.4 of it, and some lie between.", "The hybrid's gaps of these glasses can miss those of real films by about 2 eV either way. Silica's is 9.9 eV against a measured 8.9 (Afanas'ev and Stesmans, 2000), and MgO's barriers on GaN are 2.3 eV for holes and 0.1 for electrons, against a measured 1.2 and 2.8 (Supardan and colleagues, 2019)."], "quench_ps": 13.8, "partly_crystallised": false, "gap_ev": {"r2scan": 3.269, "hse06": 4.17, "dielectric_dependent_pbe0": 5.966, "dielectric_dependent_pbe0_with_vibrations": 5.888}, "cations": {"Nb": {"anions_around": 5.0, "median_bond_angstrom": 1.933}, "Si": {"anions_around": 4.0, "median_bond_angstrom": 1.629}}, "largest_force_left_ev_angstrom": 0.055, "structure_from_learned_potential": {"lattice_angstrom": [[12.361, 0.0, 0.0], [0.0, 12.361, 0.0], [0.0, 0.0, 12.361]], "sites_fractional": [["Nb", 0.8948, 0.9058, 0.4006], ["O", 0.7047, 0.3975, 0.0202], ["O", 0.046, 0.195, 0.8983], ["Nb", 0.8623, 0.1549, 0.2787], ["O", 0.5524, 0.9591, 0.4588], ["O", 0.35, 0.9023, 0.9387], ["O", 0.1534, 0.3464, 0.0604], ["O", 0.867, 0.0024, 0.2786], ["O", 0.3731, 0.0604, 0.3974], ["O", 0.9186, 0.3304, 0.0505], ["O", 0.9658, 0.0213, 0.4786], ["O", 0.0088, 0.195, 0.2889], ["O", 0.8477, 0.5287, 0.1487], ["O", 0.5448, 0.8582, 0.8533], ["Si", 0.2198, 0.3297, 0.1738], ["Nb", 0.0891, 0.5202, 0.7402], ["O", 0.3587, 0.104, 0.8688], ["O", 0.9558, 0.0037, 0.9415], ["Nb", 0.3754, 0.7301, 0.3051], ["Si", 0.4447, 0.3452, 0.0745], ["O", 0.4902, 0.2266, 0.7601], ["Nb", 0.7449, 0.242, 0.5347], ["Si", 0.2941, 0.0184, 0.9425], ["O", 0.5199, 0.2669, 0.1491], ["O", 0.4775, 0.1266, 0.5664], ["O", 0.1684, 0.0163, 0.9018], ["O", 0.8359, 0.9706, 0.7701], ["Si", 0.8801, 0.6207, 0.2357], ["N", 0.4302, 0.744, 0.4682], ["O", 0.7809, 0.8806, 0.945], ["O", 0.6403, 0.634, 0.1551], ["N", 0.5429, 0.7649, 0.2961], ["Nb", 0.0846, 0.1506, 0.5548], ["Nb", 0.6324, 0.2449, 0.255], ["O", 0.0117, 0.095, 0.6715], ["Si", 0.8022, 0.6634, 0.4624], ["O", 0.9771, 0.4385, 0.6602], ["N", 0.759, 0.2083, 0.1716], ["O", 0.9899, 0.8696, 0.6517], ["Si", 0.3006, 0.7441, 0.5159], ["Nb", 0.7872, 0.3884, 0.1305], ["O", 0.2932, 0.2978, 0.7938], ["Nb", 0.037, 0.3313, 0.9667], ["Si", 0.1957, 0.089, 0.1503], ["Si", 0.2693, 0.3291, 0.6668], ["Si", 0.4947, 0.0763, 0.4462], ["O", 0.419, 0.282, 0.9635], ["Nb", 0.1115, 0.7184, 0.3183], ["N", 0.0295, 0.6495, 0.7047], ["O", 0.2451, 0.6733, 0.4151], ["Si", 0.4889, 0.2419, 0.6292], ["Si", 0.2535, 0.7068, 0.7592], ["Nb", 0.5745, 0.8048, 0.4371], ["O", 0.5491, 0.1598, 0.3619], ["Si", 0.9118, 0.4658, 0.553], ["O", 0.2232, 0.7281, 0.2212], ["O", 0.6491, 0.8595, 0.1071], ["O", 0.3687, 0.7413, 0.8078], ["O", 0.1626, 0.802, 0.7711], ["O", 0.1833, 0.0041, 0.2477], ["O", 0.1501, 0.3856, 0.2705], ["O", 0.2767, 0.6925, 0.6299], ["O", 0.9944, 0.4633, 0.4491], ["O", 0.0845, 0.098, 0.0802], ["N", 0.0125, 0.6231, 0.2676], ["O", 0.8007, 0.9258, 0.5301], ["O", 0.25, 0.8649, 0.4935], ["O", 0.6888, 0.6701, 0.9234], ["O", 0.8209, 0.3699, 0.5399], ["Si", 0.0627, 0.0742, 0.952], ["O", 0.2923, 0.0562, 0.0683], ["O", 0.9609, 0.8109, 0.8477], ["O", 0.2016, 0.4381, 0.6546], ["O", 0.8031, 0.1359, 0.6159], ["O", 0.1968, 0.2281, 0.6193], ["O", 0.8936, 0.3601, 0.2798], ["O", 0.4107, 0.6155, 0.2043], ["O", 0.672, 0.3867, 0.2538], ["O", 0.7312, 0.8543, 0.3442], ["O", 0.3867, 0.3218, 0.604], ["O", 0.2147, 0.5937, 0.8094], ["O", 0.043, 0.8538, 0.3475], ["O", 0.0136, 0.2596, 0.4839], ["O", 0.6043, 0.2868, 0.5841], ["O", 0.3513, 0.8749, 0.2914], ["Nb", 0.2549, 0.9731, 0.3796], ["Si", 0.4307, 0.8079, 0.8994], ["O", 0.4899, 0.4638, 0.0404], ["O", 0.8416, 0.5759, 0.5505], ["O", 0.1707, 0.0656, 0.4652], ["N", 0.482, 0.7283, 0.0009], ["Nb", 0.5092, 0.6088, 0.0889], ["O", 0.8403, 0.7369, 0.1841], ["Nb", 0.02, 0.3485, 0.3485], ["Nb", 0.893, 0.9903, 0.6311], ["Si", 0.8856, 0.9133, 0.878], ["Nb", 0.6495, 0.7997, 0.9538], ["N", 0.7599, 0.1957, 0.3882], ["O", 0.3388, 0.3744, 0.149], ["O", 0.7947, 0.611, 0.34], ["O", 0.6823, 0.7084, 0.4972], ["Nb", 0.6934, 0.7748, 0.2179], ["O", 0.0379, 0.447, 0.8742], ["O", 0.8942, 0.7561, 0.4504], ["Si", 0.0343, 0.7811, 0.7412], ["Si", 0.3917, 0.2288, 0.8481], ["O", 0.2281, 0.2035, 0.2029]]}, "structure_after_r2scan": {"lattice_angstrom": [[12.145, 0.477, 0.043], [0.477, 12.589, 0.286], [0.043, 0.286, 12.484]], "sites_fractional": [["Nb", 0.8752, 0.886, 0.3856], ["O", 0.6737, 0.5028, 0.0438], ["O", 0.0317, 0.206, 0.9106], ["Nb", 0.8627, 0.1237, 0.3037], ["O", 0.5423, 0.9525, 0.4675], ["O", 0.3573, 0.8971, 0.925], ["O", 0.1107, 0.3469, 0.0759], ["O", 0.8622, 0.9793, 0.2595], ["O", 0.3683, 0.0711, 0.4039], ["O", 0.8691, 0.3586, 0.0295], ["O", 0.9165, 0.0261, 0.4417], ["O", 0.9851, 0.1983, 0.2738], ["O", 0.8651, 0.5673, 0.14], ["O", 0.5513, 0.8424, 0.8398], ["Si", 0.2065, 0.3132, 0.1665], ["Nb", 0.0924, 0.5262, 0.7443], ["O", 0.3702, 0.1074, 0.9077], ["O", 0.9585, 0.0136, 0.917], ["Nb", 0.3857, 0.7291, 0.2999], ["Si", 0.4397, 0.3504, 0.0736], ["O", 0.4916, 0.2076, 0.7649], ["Nb", 0.741, 0.2499, 0.5392], ["Si", 0.2988, 0.0111, 0.9513], ["O", 0.5243, 0.2859, 0.1569], ["O", 0.4859, 0.1252, 0.5674], ["O", 0.1754, 0.0334, 0.8985], ["O", 0.8318, 0.9718, 0.7522], ["Si", 0.8973, 0.6333, 0.2441], ["N", 0.4366, 0.7315, 0.4583], ["O", 0.7845, 0.9005, 0.936], ["O", 0.6551, 0.6528, 0.1714], ["N", 0.5386, 0.7885, 0.2892], ["Nb", 0.0892, 0.1582, 0.5684], ["Nb", 0.6419, 0.244, 0.2624], ["O", 0.9967, 0.087, 0.6538], ["Si", 0.8076, 0.6484, 0.46], ["O", 0.9948, 0.4389, 0.6637], ["N", 0.7496, 0.1669, 0.1947], ["O", 0.9957, 0.8708, 0.6358], ["Si", 0.3073, 0.7398, 0.5138], ["Nb", 0.7844, 0.4464, 0.1319], ["O", 0.294, 0.2922, 0.8062], ["Nb", 0.0084, 0.3411, 0.9691], ["Si", 0.185, 0.0705, 0.151], ["Si", 0.266, 0.3277, 0.6804], ["Si", 0.4945, 0.0766, 0.4486], ["O", 0.4394, 0.2892, 0.9612], ["Nb", 0.1224, 0.7218, 0.3143], ["N", 0.0293, 0.6554, 0.7032], ["O", 0.245, 0.6775, 0.4193], ["Si", 0.4883, 0.232, 0.635], ["Si", 0.2637, 0.6987, 0.7561], ["Nb", 0.5733, 0.8057, 0.4335], ["O", 0.5571, 0.1496, 0.3622], ["Si", 0.9163, 0.4508, 0.5621], ["O", 0.2424, 0.7338, 0.2188], ["O", 0.6451, 0.8673, 0.0914], ["O", 0.3749, 0.7277, 0.8133], ["O", 0.1692, 0.7976, 0.7587], ["O", 0.1671, 0.0158, 0.2682], ["O", 0.1549, 0.3528, 0.2797], ["O", 0.296, 0.6846, 0.6296], ["O", 0.9847, 0.4399, 0.4488], ["O", 0.0728, 0.0787, 0.0792], ["N", 0.0339, 0.6242, 0.2687], ["O", 0.7951, 0.9052, 0.529], ["O", 0.2565, 0.8639, 0.5017], ["O", 0.7347, 0.6882, 0.9278], ["O", 0.8301, 0.3571, 0.5746], ["Si", 0.0591, 0.0792, 0.9493], ["O", 0.2814, 0.0104, 0.0806], ["O", 0.9688, 0.8209, 0.8381], ["O", 0.2111, 0.4455, 0.6636], ["O", 0.7835, 0.1243, 0.6044], ["O", 0.1841, 0.2395, 0.6422], ["O", 0.9098, 0.3952, 0.2475], ["O", 0.4468, 0.6195, 0.2143], ["O", 0.6909, 0.3901, 0.2371], ["O", 0.7182, 0.8584, 0.3467], ["O", 0.3792, 0.3109, 0.6107], ["O", 0.2193, 0.5907, 0.8079], ["O", 0.0357, 0.8458, 0.3451], ["O", 0.0056, 0.2399, 0.4706], ["O", 0.596, 0.2895, 0.5899], ["O", 0.3421, 0.8812, 0.3041], ["Nb", 0.2598, 0.9763, 0.3894], ["Si", 0.4399, 0.7957, 0.8935], ["O", 0.464, 0.4743, 0.0485], ["O", 0.8408, 0.5618, 0.5548], ["O", 0.1647, 0.0594, 0.4889], ["N", 0.5004, 0.7174, 0.9969], ["Nb", 0.5367, 0.597, 0.085], ["O", 0.8487, 0.757, 0.2154], ["Nb", 0.0109, 0.3399, 0.3395], ["Nb", 0.882, 0.9835, 0.6109], ["Si", 0.889, 0.9252, 0.8636], ["Nb", 0.6662, 0.8093, 0.945], ["N", 0.7607, 0.2218, 0.3923], ["O", 0.3177, 0.3623, 0.1298], ["O", 0.8165, 0.5937, 0.3429], ["O", 0.6816, 0.6961, 0.4834], ["Nb", 0.6869, 0.7874, 0.2108], ["O", 0.0335, 0.4529, 0.8784], ["O", 0.8933, 0.7399, 0.4489], ["Si", 0.0394, 0.7846, 0.7317], ["Si", 0.4001, 0.2241, 0.8616], ["O", 0.226, 0.1866, 0.1701]]}, "run_times": ["r²SCAN and HSE06 on the channel's crystal in our DFT code (4 atoms): 11 s on 16 vCPUs (Intel Xeon).", "melt, quench and vibrations of the glass with PET-MAD, 6 runs (107 atoms): 1,673 to 2,183 s each on 4 vCPUs (AMD EPYC).", "r²SCAN relaxation of the glass in our DFT code, 6 runs (107 atoms): 275 to 1,195 s each on 16 vCPUs (Intel Xeon).", "levels of the glass in our DFT code, once with HSE06 and twice with dielectric-dependent PBE0, 6 runs (107 atoms): 284 to 1,560 s each on 16 vCPUs (Intel Xeon).", "melt and quench of the insulator on the channel with PET-MAD, 10 runs (290 atoms): 813 to 2,011 s each on 16 vCPUs (AMD EPYC, Intel Xeon).", "r²SCAN relaxation of the stack in our DFT code, 10 runs (380 atoms): 601 to 1,205 s each on 16 vCPUs (Intel Xeon)."]}